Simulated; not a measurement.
{"formula": "Cs2Bi2USe6", "space_group": "C2/m", "property": "refractive index and optical absorption", "method": {"name": "r²SCAN+rVV10 by independent particles, moved to HSE06's gap, without excitons, local fields, phonons or spin–orbit coupling", "program": "dft", "known_error": "We have no test on magnets, and in our tests on 54 other crystals with direct gaps over 1.2 eV, it missed the refractive index measured below the gap by 3% on average."}, "notes": ["Spin–orbit coupling, which is left out, splits a partly filled f shell, and may change the gap and this spectrum markedly.", "The onsets share the error of HSE06's gap. We have no test on such magnets, and in our tests on four magnetic dioxides of actinides HSE06 missed the measured gap by 0.3 eV on average.", "The remaining notes are on the crystal's structure and ground state.", "A partly filled 5f shell has several states in r²SCAN, and a calculation can end in one that is up to 0.1 eV per atom above the lowest, with another gap and another ranking of the magnetic orders.", "The ground state's moments on uranium are the spins alone, without the orbital moments that spin–orbit coupling brings. The real moments on uranium, and their order, may be quite different, or they may vanish.", "r²SCAN puts the filled 5f levels of uranium too high and the empty ones too low, so the real gap may be much wider than r²SCAN's.", "The ground state's band edges weren't searched for again with spin–orbit coupling, so its gap with that may be too wide. The ground state's two gaps alone don't show whether spin–orbit coupling has inverted the bands.", "With spin–orbit coupling a gap in r²SCAN+rVV10 is usually too narrow, unless the bands are inverted, so it needn't be nearer the real one than the gap without.", "r²SCAN+rVV10 can choose the wrong magnetic order, or give one to a crystal that really has none."], "caution": "Some of these results are doubtful; see the notes after them.", "values": {"refractive_index_at_long_wavelengths": 2.46, "electronic_permittivity": 6.06, "refractive_index_at_589_nm": 2.62, "refractive_index_at_589_nm_by_polarisation": {"perpendicular to the ab plane": 2.41, "along b": 2.72, "along a": 2.72}, "birefringence_at_long_wavelengths": 0.239, "birefringence_at_589_nm": 0.313, "abbe_number": null, "onset_of_direct_absorption_at_1_per_μm_eV": 3.06, "onset_above_band_gap_eV": 0.6, "onset_of_direct_absorption_at_10_per_μm_eV": 3.83, "direct_absorption_at_589_nm_per_μm": 0, "efficiency_of_an_ideal_solar_cell_0.5_μm_thick_by_direct_absorption_percent": 3.9}, "structure": {"cell": {"a": 7.329, "b": 12.641, "c": 8.849, "beta": 106.53}, "sites": [["Cs", "4g", 0, 0.1699, 0], ["Bi", "4h", 0, 0.3315, 0.5], ["U", "2c", 0, 0, 0.5], ["Se", "4i", 0.2595, 0, 0.3132], ["Se", "8j", 0.2294, 0.1611, 0.6896]], "relaxed_in": "r²SCAN+rVV10", "starting_structure": "a calculated one from the Alexandria database"}, "ground_state": {"method": "r²SCAN+rVV10", "program": "dft", "energy_above_hull_meV_per_atom": 0, "magnetic_order": "antiferromagnetic"}, "notes_on_the_results": {"notes": ["Every transition is moved up by 1.41 eV, which makes the least direct gap 2.46 eV, as in HSE06. That is also its band gap.", "The transition across r²SCAN+rVV10's least direct gap is forbidden or nearly so: its Kane energy 2|p|²/m is under 0.01 eV. The first transition at that point whose mean Kane energy is 1 eV or more lies 2.08 eV higher.", "Direct absorption that is under 1 per μm, but can still matter in a thick piece, begins at the least direct gap of 2.46 eV.", "Some polarisation reaches 1 per μm at 2.53 eV, but from 2.57 to 3.04 eV none does, and only at 3.73 eV do they all. The first polarisation lies along b and the last nearly perpendicular to the ab plane, 90° apart. In between, the strongest absorption falls back to 0.00 per μm, at 2.72 eV.", "Up to 9 eV, the mean ε₂, smoothed by 0.1 eV, has peaks of 14 at 4.9 eV and 5.0 at 8.5 eV.", "The mean index rises by 0.1325 from 656 to 486 nm, for an Abbe number of 12.2, which doesn't count, since the crystal absorbs at or near those wavelengths.", "Sunlight (AM1.5G) offers 6.8 mA/cm² above the band gap of 2.46 eV, of which a film 500 nm thick on a mirror, with no reflection at its front, absorbs 2.0. With only the radiative loss of a perfect absorber with that gap, a film's efficiency would be 3.9%. That is as uncertain as the absorption near the edge.", "The shift exceeds the gap that it corrects, so the strength of the absorption near the edge is uncertain. Where that absorption is strong, the index is uncertain too, even at long wavelengths. In a magnet one shift for all transitions is crude, and those within an ion's own shell, which colour many such crystals, are missing. With Bi and uranium, spin–orbit coupling could lower the edge by anything from almost nothing to about 1.2 eV, and no value from this spectrum is corrected for that. If p, d or f levels of Bi and uranium form a band edge, spin–orbit coupling mixes them, which can brighten a weak or forbidden transition, though not one that parity forbids, and can shrink the spread between polarisations. r²SCAN+rVV10 misplaces the f levels of uranium, so the transitions from or to them are unreliable.", "A weaker band lies below the main absorption, and the onset at 1 per μm may be either's.", "The remaining notes are on the crystal's structure and ground state.", "The spins lie 7.3 Å or more apart and hardly couple, so they would be paramagnetic at all but the lowest temperatures."]}, "run_times": {"this_property": ["HSE06 single point with band energies, with its SCF unconverged, 2 runs (22 atoms, 12 k-points, bands at 6 k-points, spin-polarised): 2.1 to 5.9 min each on 32 vCPUs.", "PBEsol+U single point, 2 runs (22 atoms, 4 k-points, spin-polarised): 29 s to 5.5 min each on 4 vCPUs (Intel Xeon).", "PBEsol+U search for the lowest filling of the orbitals (22 atoms, 4 k-points, spin-polarised, light settings): 8.6 min on 4 vCPUs (Intel Xeon).", "HSE06 single point with band energies (22 atoms, 12 k-points, bands at 6 k-points, spin-polarised): 33 min on 32 vCPUs (Intel Xeon).", "r²SCAN+rVV10 single point with independent-particle optics, 2 runs (22 atoms, 60 k-points, spin-polarised): 5.3 min (1 k-point for the optics, 61 empty bands) and 96 min (157 empty bands, k·p interpolation between the k-points) on 16 vCPUs (Intel Xeon).", "Together these used 50 vCPU-hours."]}}